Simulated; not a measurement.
{"formula": "MnPd6Te", "space_group": "P4/mmm", "property": "magnetic moments under pressure", "method": {"name": "r²SCAN, from cells of slightly less and more volume with the shape and atoms relaxed, at 0 K", "program": "dft", "known_error": "In our tests of r²SCAN on three strongly magnetic metals, the net moment's fall with pressure was within 12% of the measured one in two of them, but three times too small in YFe₂, and in 29 crystals whose d ln m/d ln V was 1 or more, another meta-GGA found no magnetic order in half, and typically differed by a factor of two in the rest."}, "notes": ["The values leave out spin–orbit coupling.", "The remaining notes are on the crystal's structure and ground state.", "r²SCAN can give a metal moments that are too large, or that the real one lacks, and can choose the wrong order."], "values": {"log_moment_slope_with_log_volume": 0.3, "hydrostatic_bulk_modulus_GPa": 154}, "structure": {"cell": {"a": 3.979, "c": 7.963}, "sites": [["Mn", "1a", 0, 0, 0], ["Pd", "1c", 0.5, 0.5, 0], ["Pd", "1d", 0.5, 0.5, 0.5], ["Pd", "4i", 0, 0.5, 0.2419], ["Te", "1b", 0, 0, 0.5]], "relaxed_in": "r²SCAN", "starting_structure": "a calculated one from the Alexandria database"}, "ground_state": {"method": "r²SCAN", "program": "dft", "energy_above_hull_meV_per_atom": 51, "magnetic_order": "antiferromagnetic"}, "notes_on_the_results": {"notes": ["With 2% less and more volume (steps of 0.02 in ln V), and the shape and atoms relaxed, in the same magnetic order, the pressure changes by +3.24 and −2.91 GPa, which is a bulk modulus of 154 GPa. Each 1% of volume changes a by 0.30% and c by 0.40%.", "The integral of the spin density's size, which is 0.64 μB per atom, changes by −0.59% when squeezed and by +0.62% when stretched, so d ln m/d ln V is 0.30."]}, "run_times": {"this_property": ["r²SCAN relaxation in a fixed cell, 7 runs (16 atoms, 392 k-points, spin-polarised): from 25 s to 46 s (both of those: 3 steps) on 16 vCPUs (AMD EPYC), summing to 4.4 min."]}}